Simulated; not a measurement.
{"formula": "BaFeB", "space_group": "P4/nmm", "property": "magnetic ground state among collinear orders", "method": {"name": "r²SCAN+rVV10", "program": "dft", "known_error": "On metals of V to Ni other than oxides and halides in our tests, it told rightly whether a magnet has a net moment or is an antiferromagnet in 82 of 96, made strong magnets' net moments 14% too large on average, and gave moments to 13 of 22 that have no magnetic order. Its competing phases and elements may have used any of our builds. Put on one zero, their energies agreed within 0.13 meV per atom in nine of ten, but about one magnetic run in fifty ended in another state."}, "notes": ["The moments are spins alone, and a site's is that within a sphere whose radius is about 0.4 of its atom's shortest bond.", "r²SCAN puts the magnetic metals Cr, Fe and Co too low in energy beside many of their compounds, so one that has been made can seem unstable, most of all where that element is among its competing phases.", "Plain r²SCAN's moments in the antiferromagnetic metals that we tested were about right where the measured ones are large, but 1 to 2 μB too high where those are about 2 μB or less. Plain r²SCAN also gives moments, small or large, to many metals that have no magnetic order."], "caution": "Some of these results are doubtful; see the notes after them.", "structure": {"origin_choice": 2, "cell": {"a": 3.719, "c": 9.584}, "sites": [["Ba", "2c", 0.25, 0.25, 0.2844], ["Fe", "2a", 0.75, 0.25, 0], ["B", "2c", 0.25, 0.25, 0.9256]], "relaxed_in": "r²SCAN+rVV10", "starting_structure": "a guess, made by putting other elements into a known structure and scaling its cell"}, "values": {"magnetic_order": "antiferromagnetic", "kind_of_order_is_decided_in_this_method": true, "net_moment_μB_per_formula_unit": 0.0, "site_moments_μB": {"Ba": [0.1, -0.1], "Fe": [1.19, -1.19], "B": [0.12, -0.12]}, "list_of_orders": [{"order": "the ground state's order (spins opposed in none of the Fe–Fe pairs at 2.62 Å and all at 9.41 Å)", "energy_meV_per_magnetic_atom": -14.1}, {"order": "spins opposed in none of the Fe–Fe pairs at 2.62 Å and half at 9.41 Å", "energy_meV_per_magnetic_atom": -5.1}, {"order": "parallel spins", "energy_meV_per_magnetic_atom": 0}, {"order": "spins opposed in half of the Fe–Fe pairs at 2.62 Å and all at 9.41 Å", "energy_meV_per_magnetic_atom": 36}, {"order": "spins opposed in all of the Fe–Fe pairs at 2.62 Å and none at 9.41 Å (1.7 μB on Fe)", "energy_meV_per_magnetic_atom": 134}]}, "ground_state": {"method": "r²SCAN+rVV10", "program": "dft", "energy_above_hull_meV_per_atom": 193}, "notes_on_the_results": {"notes": ["By their coarse meshes of k-points, the list's energies can be several meV off.", "Spins are parallel out to 9.48 Å, and opposed in all of the Fe–Fe pairs at 9.58 Å and in all at 9.94 Å. The spins form alternating (001) layers, 9.6 Å apart.", "This is the lowest state found from 17 collinear starts. The list's distances and energies, per Fe, are from rougher runs with fewer k-points, on the structure relaxed from parallel spins. With the two compared states relaxed and with the full k-points, this state lies 20 meV per Fe below parallel spins. The list leaves out further states, from +41 up."]}}